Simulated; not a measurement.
{"formula": "NbPdCu", "space_group": "P-6m2", "property": "optical response and colour of a metal", "method": {"name": "r²SCAN", "program": "dft", "known_error": "In our tests on 21 metals, its reflectance near 633 nm missed the measured one by 4 percentage points in the median, but by 19 to 28 in copper, TiN and AuAl₂, and in an earlier test by 38 in VN."}, "notes": ["The spectrum is that of independent particles, without local fields or spin–orbit coupling. The free electrons' damping isn't calculated, but taken as 0.1 eV. The transitions between bands are smeared by 0.1 eV, and their lifetimes, which would smooth peaks and dips, are left out.", "A reflectance is a flat surface's at normal incidence, and the colour is that of its mirror reflection in daylight. They and ε are means over polarisations. The film is free-standing and has that mean ε, and the sunlight is AM1.5G. The sphere is far smaller than the wavelength, and a value for a range is a mean over photon energy. The dip is the lowest clear local minimum from 390 to 750 nm, and its place is only rough.", "r²SCAN puts the filled d bands of Cu too high, so any transitions from them begin too low, in a true metal by some tenths of an eV.", "The lowest plasmon is taken as the first energy at which ε₁ rises through zero with an ε₂ under 2, or under 5 if that zero is sharp. The strongest peak of energy loss can lie far higher. Over 8 eV ε₁ often grazes zero, so the plasmon can be many eV wide, and another zero could have counted. Its energy hasn't been tested against measurement."], "structure": {"cell": {"a": 4.348, "c": 2.692}, "sites": [["Nb", "1a", 0, 0, 0], ["Pd", "1d", "1/3", "2/3", 0.5], ["Cu", "1f", "2/3", "1/3", 0.5]], "relaxed_in": "r²SCAN", "starting_structure": "a calculated one from the Alexandria database"}, "values": {"unscreened_plasma_energy_of_free_electrons_eV": 5.97, "least_unscreened_plasma_energy_over_polarisations_eV": 5.66, "polarisation_of_plasmon_and_onset": "along c", "lowest_plasmon_eV": 11.44, "interband_onset_eV": null, "reflectance_percent": {"450 nm": 63, "550 nm": 55, "633 nm": 54, "650 nm": 56}, "permittivity_at_633_nm": {"ε1": 1.1, "ε2": 21}, "dip_in_reflectance": {"wavelength_nm": 600, "reflectance_percent": 52}, "interband_ε2": {"0.5 eV": 41, "0.75 eV": 27, "1 eV": 25, "1.25 eV": 26, "1.5 eV": 31, "2 eV": 21, "3 eV": 17, "5 eV": 7.8}, "colour_CIELAB": {"L*": 79, "a*": 0, "b*": -6, "C*": 6}, "sunlight_absorbed_by_an_opaque_piece_percent": 38, "daylight_through_a_10_nm_film_percent": 17, "width_of_hyperbolic_range_eV": 0.0, "absorption_of_a_small_sphere_in_water_um2_per_um3": {"400 to 700 nm": 11, "700 to 1350 nm": 4.8}, "mean_interband_ε2_from_800_to_2500_nm": 29}, "ground_state": {"method": "r²SCAN", "program": "dft", "energy_above_hull_meV_per_atom": 52, "magnetic_order": "none"}, "notes_on_the_results": {"notes": ["The free electrons' plasma energy is 5.97 eV (5.7 across c and 6.5 along c). The plasmon is given for light polarised along c, where the crystal conducts best. That polarisation's ε₁ first rises through zero at 2.01 eV, but with an ε₂ of 19 that is too damped to count as a plasmon. The lowest zero that is sharp, or has little loss, is the plasmon at 11.44 eV.", "Up to 8 eV, the mean ε₂ of the transitions between bands has local peaks of 31 at 1.5 eV and 31 at 2.4 eV. For light polarised along c, the ε₂ of the transitions between bands is already over 1 at 0.3 eV, the lowest energy that is looked at, so no onset is given. A clear window, in which it stays under 1 just above the plasmon, is looked for only where the plasmon lies under 5 eV.", "At 633 nm, by axis, ε is 2.8 + 22i across c and −2.3 + 19i along c. Depending on the polarisation, it reflects 53% across c and 56% along c, a contrast of 2 points by the unrounded values.", "The absorption of a small sphere of it in water has no strong, clear peak between 0.5 and 5 eV, but rises to 67 μm² per μm³ by 5 eV. The sphere's plasmon needs ε₁ near −3.5 and a small ε₂.", "From 1.12 eV to 1.71 eV, ε₁ is negative for one polarisation and positive for another, and that is the widest of several such stretches. But to count as hyperbolic it has to be larger in size than ε₂ in both, and no such range is 0.05 eV wide. Within that stretch it comes nearest at 1.48 eV, where ε is 8.4 + 29i across c and −12 + 39i along c."]}, "run_times": {"this_property": ["r²SCAN single point with independent-particle optics (3 atoms, 1,600 k-points, 51 bands, k·p interpolation between the k-points): 39 s on 4 vCPUs (AMD EPYC)."]}}